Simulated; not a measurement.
{"formula": "LaPd2Si2", "space_group": "I4/mmm", "property": "surface energy and work function", "of": {"face": "(1 0 1)", "terminations": ["Pd, with Si at 0.51 Å beneath it as cut", "La, with Pd at 0.99 Å beneath it as cut"]}, "method": {"name": "r²SCAN on a slab", "program": "dft", "known_error": "In our r²SCAN tests, work functions were 0.2 eV too low on average and up to 0.7 (37 faces of 16 crystals), and five elements' mean surface energies within 21% of measurement; compounds' are untested."}, "notes": ["The surface stress is rough: in our test on one face of a metal, it went from 0.8 to 1.9 N/m with the mesh and the thickness.", "The cut breaks 17.2 La–Pd (3.28 Å), 17.2 La–Si (3.27 Å), 8.6 Pd–Pd (3.04 Å) and 8.6 Pd–Si (2.50 Å) bonds per nm², for the two new faces together.", "The slab's two sides differ, so its energy and stress are their means, and any pair of numbers is in the order of the terminations.", "The slab is bare and stoichiometric. A learned potential (PET-OMat) chose its cut and starting positions, from which r²SCAN relaxed it, with its middle held. A reconstruction may have been missed, and no other thickness was tried."], "values": {"mean_surface_energy_J_per_m2": 1.47, "work_function_eV": [4.9, 1.99], "mean_tensile_surface_stress_averaged_over_directions_N_per_m": 1.1, "outer_atoms_move_out_from_slab_middle_A": [{"Pd": -0.33}, {"La": -0.21}]}, "structure": {"cell": {"a": 4.293, "c": 9.927}, "sites": [["La", "2a", 0, 0, 0], ["Pd", "4d", 0, 0.5, 0.25], ["Si", "4e", 0, 0, 0.3786]], "relaxed_in": "r²SCAN", "starting_structure": "a calculated one from the Materials Project", "slab": {"atoms": 20, "thickness_A": 15.8, "surface_cell": {"a": 4.29, "b": 5.82, "gamma": 111.7}}}, "ground_state": {"method": "r²SCAN", "program": "dft", "energy_above_hull_meV_per_atom": 0, "magnetic_order": "none"}, "notes_on_the_results": {"notes": ["Another cut of this face gives 1.44 J/m²."]}, "run_times": {"this_property": ["The learned potential PET-OMat, first guess at the structure, which DFT may not use (5 atoms): 10 s on 4 vCPUs (AMD EPYC).", "The learned potential PET-OMat, screening and relaxations of candidate slabs, 4 runs (at most 112 atoms): from 26 s (1 face) to 2.0 min (13 faces) on 16 vCPUs, summing to 3.8 min.", "r²SCAN relaxation in a fixed cell, 5 runs (cell with vacuum): from 14 s (15 atoms, 81 k-points, 5 steps) to 67 s (40 atoms, 35 k-points, 5 steps) on 16 vCPUs (AMD EPYC), summing to 3.5 min.", "r²SCAN single point, 6 runs: from 32 s (10 atoms, 1,274 k-points) to 72 s (40 atoms, 70 k-points, cell with vacuum) on 16 vCPUs (AMD EPYC), summing to 5.2 min.", "r²SCAN single point, 4 runs: from 46 s (5 atoms, 2,873 k-points) to 61 s (5 atoms, 2,275 k-points) on 4 vCPUs (AMD EPYC), summing to 3.5 min.", "Together these used 3.5 vCPU-hours.", "These runs were for 5 cuts of its faces together."]}}